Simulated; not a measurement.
{"step": "Mo(N(CH3)2)4* → Mo(N(CH3)2)3* + N(CH3)2*", "covered_by": "B*, 27 in the cell, or 16.2 a nm²", "face": "Mo(321)", "about": "Part of a network of reactions for the thermal atomic layer deposition of Mo on itself. The slab was cut from the crystal at rev-vdW-DF2's lattice (a = 3.149 Å), and is 8.2 Å thick, with its lowest 45% of atoms held. It has narrow (110) terraces, between close-packed steps. In rev-vdW-DF2's tests of this slab with Cl, CO and an adatom, a finer k-mesh than the energies' moved an energy of adsorption by up to 0.02 eV (0.9%), a wider cell (where the site was the same) by 0.010 eV (0.5%), and more held layers by 0.007 eV (0.4%), where the percentages are of those energies' mean size.", "method": "Plane-wave PAW DFT in our DFT code. rev-vdW-DF2 made the structures and vibrations, from starts that learned potentials proposed, and r²SCAN+rVV10, optB88-vdW and RPBE are single points on those structures. optB88-vdW is close kin to rev-vdW-DF2, so their agreement shows little. RPBE has no dispersion, so it binds large fragments too weakly, to the slab and to each other. A star marks what is adsorbed. Energies are electronic, with no zero-point energy unless they say so. PET-MAD ran with D3 dispersion. The slab is Mo99, with its lowest 45 atoms held, in a cell of 1.67 nm² by 30 Å, with a dipole correction. Its k-mesh is 2×2 shifted for structures and 2×2 shifted for energies, which are extrapolated from a Gaussian smearing of 0.2 eV. Each energy had a search for lower electronic states. rev-vdW-DF2's also tested for a magnet, and the other methods have spin only where it found one. In a bond or a structure the slab's atoms are marked (s) and the layer's (l), and z is from the slab's highest atom under the layer alone. Atoms count as bonded within 1.22 times the sum of their covalent radii plus 0.1 Å, and hollows of different stacking aren't told apart. Wavenumbers are with the slab held still, so by the reduced mass the stretch of a bond to one of its atoms is too low, by up to about half where that atom is much the lighter. The layer is held still too, so the stretch of a heavy atom's bond to one of its light atoms can be several times too low. The layer serves as the surface. Its atoms stay near their places in the lowest arrangement found in which all touch the slab, and none of the slab's moves by over about 1.8 Å. Each energy is taken against that layer alone. Whatever the equation names is added to the whole layer. Whether such a layer would form, or last at a process's temperature, isn't tested here. Each reactant and product is at its lowest found, in a cell of its own with the whole layer. But Mo(N(CH3)2)4* was sought by landing the free molecule, so a lower form may lie behind a barrier. A path may pass through such a form, and the values still count from the given one.", "the_layer_alone_in_rev-vdW-DF2": {"copies_by_their_bonds": {"B to 3 Mo": 16, "B to 4 Mo": 10, "B to 1 Mo": 1}, "contacts_of_bonding_length_between_copies": {"B–B": 43}}, "search": "The learned potential PET-MAD began 18 scans and 40 guesses with the bonds half made, and refined the lowest. DFT tried 4 of its lowest paths, and a lower one may exist. Moves between sites are taken to be faster than the step.", "known_errors": ["Against 15 barriers of small molecules on Ru, Rh, Ir and NiAl, derived from measurements (three are those of functionals that match molecular beams, one of them RPBE), the mean absolute error was 0.41 eV (46% of the mean size) in rev-vdW-DF2, 0.50 (55%) in r²SCAN+rVV10, 0.35 (39%) in optB88-vdW and 0.16 (18%) in RPBE. On average rev-vdW-DF2 put the 7 from the gas 0.56 eV (77%) too low, the 5 splittings on the surface 0.29 eV (31%) too low and the 3 recombinations 0.28 eV (22%) too high. In rev-vdW-DF2, 29 differences between them of over 0.2 eV (0.87 on average) were 58% off, and 86% had the right sign. So rev-vdW-DF2 missed our pass mark (0.2 eV and 25%, with differences under 50% off and 85% right in sign). RPBE met it. Trends between faces are barely tested. No measured case had a halogen, a precursor or a large ligand, or was on Mo or a silicide.", "In all 26 whole reactions that were checked against tabulated enthalpies (of metal halides, carbonyls and RuO₄), all four methods put the way from the gaseous precursor to the film too far uphill, by a mean 1.6 to 1.9 eV a molecule (47% to 57% of the mean size). Their spread doesn't show this error, and how it's shared among the steps is unknown.", "That check is of clean faces. Among spectators only two values were checked, water's binding among O on Ru and CO's barrier to burning among O on Rh (with 0.44 of a layer, against the measured 0.5), and the mean absolute error was 0.18 eV (20% of the mean size) in rev-vdW-DF2, 0.33 (37%) in r²SCAN+rVV10, 0.18 (21%) in optB88-vdW and 0.27 (30%) in RPBE. These are too few for a pass.", "A lower arrangement may exist. A fragment that is no step's reactant has seldom had such a start.", "Of 161 random states and tops on covered faces, a search twice as long from another seed found one lower by over 0.1 eV for 29 (18%), by 1.12 eV at most, and only a higher one for 25. It found one for 1 of the 2 that had none.", "In 14 random cases with no spin in the narrower cells, VASP's r²SCAN+rVV10 gave the saddles' heights over their two ends within 0.008 eV of this program's on average (1.0% of their mean size), and 0.04 eV at worst."], "outcome": "The top is a saddle that was converged on DFT's forces, with a negative curvature along its mode. DFT relaxations from its two sides gave the structures before and after it. Those could stop at 0.05 eV/Å, so either may be a shelf and no true minimum.", "top_above_the_reactants_eV": {"covered": {"optB88-vdW": 0.58, "RPBE": 1.2}}, "top_above_the_free_molecule_eV": {"covered": {"r²SCAN+rVV10": -1.18, "optB88-vdW": -1.12, "RPBE": 1.29, "signs": "differ, but only by RPBE's"}}, "rates": {"about": "By transition-state theory, at kT/h over the highest in free energy of the top and the two sides, with no tunnelling, diffusion or count of equivalent paths. Where two fragments meet, a constant is per site, and is to be multiplied by both coverages. The adsorbate's atoms vibrate harmonically on a rigid slab, with imaginary modes and those under 50 cm⁻¹ raised to that, which understates the entropy of what is loosely bound. They leave out the layer's own vibrations and the entropy of its arrangements. The products apart have no energy here, so no rise to them is counted.", "°C": [200, 300, 400], "forward": {"rev-vdW-DF2_zero_point_change_to_the_top_eV": 0.01, "rev-vdW-DF2_prefactor_over_the_top_at_300_°C_per_s": "1.8e+11", "log10_rate_constant_per_s": {"rev-vdW-DF2": [5.4, 6.4, 7.1], "optB88-vdW": [5.0, 6.1, 6.9], "RPBE": [-1.7, 0.6, 2.2], "range": [7.1, 5.8, 4.9], "range_without_RPBE": [0.4, 0.3, 0.2]}}, "from_the_gas": {"about": "Of an ideal gas that is trapped at every collision, and then either leaves or takes this step, on 15 sites a nm².", "collisions_per_site_and_s_at_10_Pa": [4900.0, 4400.0, 4100.0], "log10_chance_per_collision": {"rev-vdW-DF2": [0.0, 0.0, -0.2], "optB88-vdW": [0.0, 0.0, 0.0], "RPBE": [-21.6, -19.0, -17.2], "range": [21.6, 19.0, 17.2], "range_without_RPBE": [0.0, 0.0, 0.2]}}}, "in_rev-vdW-DF2": {"apart": {"Mo(N(CH3)2)4*": "no bond to the slab"}, "along_the_path": {"before": {"eV_against_the_top_on_the_structures_mesh": -0.48, "parting_Mo1–N6_Å": 1.92, "bonded": "no bond to the slab"}, "top": {"eV_against_the_top_on_the_structures_mesh": 0.0, "parting_Mo1–N6_Å": 2.02, "bonded": "no bond to the slab"}, "after": {"eV_against_the_top_on_the_structures_mesh": -3.05, "parting_Mo1–N6_Å": 4.76, "bonded": "Mo to 2 B and 2 Mo; N to 1 B; N to 1 Mo"}}, "at_the_top": {"bonds_to_the_slab_Å": "none, and the nearest contact is 2.26 Å", "own_bonds_Å": {"Mo1–N6": 2.02, "C2–N6": 1.46, "N6–C7": 1.46, "Mo1–N15": 1.97, "C11–N15": 1.45, "N15–C16": 1.43, "Mo1–N24": 1.97, "C20–N24": 1.46, "N24–C25": 1.46, "Mo1–N33": 1.93, "C29–N33": 1.46, "N33–C34": 1.46}, "bader_charge_e": 0.64, "bader_charges_e": {"Mo1": 1.92, "C2": 0.31, "N6": -1.04, "C7": 0.29, "C11": 0.33, "N15": -1.08, "C16": 0.34, "C20": 0.33, "C25": 0.33, "C29": 0.31, "N33": -1.03, "C34": 0.32}, "work_function_eV": {"the_layer_alone": 5.05, "with_it": 3.2}, "moment_of_the_cell_μB": 0.89, "wavenumbers_cm-1": "53i 37 47 58 66 78 84 96 112 128 134 138 144 153 164 170 179 184 202 208 214 222 227 242 250 254 279 289 302 315 320 333 341 362 369 498 528 540 571 881 923 924 938 1001 1012 1019 1021 1031 1044 1046 1051 1068 1084 1088 1101 1113 1120 1135 1158 1201 1216 1217 1222 1323 1350 1373 1375 1381 1390 1394 1399 1401 1404 1406 1409 1415 1417 1420 1423 1426 1431 1434 1437 1440 1446 1449 1454 2567 2846 2872 2877 2877 2878 2880 2885 2893 2901 2909 2915 2925 2932 2934 2947 2967 2992 3007 3033 3035 3039 3039 3041", "structure_Å": "Mo1 0.00 0.00 3.75; C2 2.08 -2.17 3.64; H3 2.81 -1.39 3.37; H4 2.38 -3.10 3.12; H5 2.12 -2.36 4.73; N6 0.73 -1.80 3.20; C7 -0.25 -2.82 3.55; H8 -1.27 -2.50 3.27; H9 -0.06 -3.74 2.97; H10 -0.22 -3.05 4.63; C11 -2.21 2.04 4.00; H12 -2.62 2.64 3.16; H13 -1.36 2.59 4.42; H14 -2.99 1.93 4.77; N15 -1.80 0.74 3.50; C16 -2.86 0.02 2.86; H17 -2.53 -0.93 2.42; H18 -3.30 0.62 2.01; H19 -3.71 -0.16 3.55; C20 0.79 -0.61 6.64; H21 1.75 -0.27 6.24; H22 0.54 0.00 7.53; H23 0.90 -1.65 6.99; N24 -0.26 -0.50 5.64; C25 -1.54 -0.95 6.17; H26 -1.84 -0.32 7.03; H27 -1.48 -1.99 6.54; H28 -2.33 -0.89 5.41; C29 2.59 1.61 3.60; H30 2.86 0.83 2.88; H31 3.38 1.66 4.37; H32 2.57 2.58 3.06; N33 1.32 1.32 4.24; C34 1.08 2.26 5.34; H35 1.94 2.27 6.03; H36 0.96 3.28 4.94; H37 0.18 2.00 5.90"}}, "notes": ["On the clean face's lowest proposed path DFT found no saddle, as it only falls towards the products, so there is no top to compare.", "Mo(N(CH3)2)4* is bound differently on the clean face (Mo to 4 Mo; N to 1 Mo (×3); C to 1 Mo (×2)), so the two faces' values are of unlike states.", "Mo(N(CH3)2)4* is taken as it lands from the gas, with no full bond from its Mo to the slab. A form with one may be much lower, and may be the one in which it lands on another face."], "doubts": ["Some of these results are doubtful; see the notes after them."], "notes_on_the_results": {"doubts": ["Mo(N(CH3)2)4* has no energy in r²SCAN+rVV10, whose run failed.", "Mo(N(CH3)2)4* has no bond to the surface, but a Bader charge of +0.46 e in rev-vdW-DF2. The energy of such a transfer of charge depends on the cell's area, and these functionals tend to overstate it.", "In rev-vdW-DF2 1 of 4 starts of Mo(N(CH3)2)4* on the clean face didn't stay as they were. The lowest of those became Mo(N(CH3)2)2* + 2 N(CH3)2*, 1.67 eV below the given state, which may be short-lived."]}, "run_times": ["a search for a fragment's layers with the learned potential PET-MAD (139 atoms): 2,822 s on 16 vCPUs (AMD EPYC).", "anneals by molecular dynamics, and relaxations with a learned potential, and not DFT (126 atoms): 32 s on one shared H100.", "relaxations with a learned potential, and not DFT (126 atoms): 2 s on one shared H100.", "rev-vdW-DF2 relaxation of a slab in our DFT code, 4 runs (126 atoms): 224 to 648 s each on 16 vCPUs (AMD EPYC, Intel Xeon).", "rev-vdW-DF2 single point on a slab in our DFT code, with a search for lower electronic states, 4 runs (126 to 163 atoms): 75 to 2,832 s each on 16 vCPUs (AMD EPYC, Intel Xeon).", "a search for a fragment's poses with the learned potential PET-MAD (163 atoms): 1,511 s on 16 vCPUs (AMD EPYC).", "a search for a step's saddles with the learned potential PET-MAD (163 atoms): 3,814 s on 16 vCPUs (AMD EPYC).", "rev-vdW-DF2 search for a saddle and its ends in our DFT code, with the learned potential PET-MAD choosing the steps (163 atoms): 29,712 s on 16 vCPUs (AMD EPYC).", "r²SCAN+rVV10 single point on a slab in our DFT code, with a search for lower electronic states (126 atoms): 427 s on 16 vCPUs (AMD EPYC).", "optB88-vdW single point on a slab in our DFT code, with a search for lower electronic states, 2 runs (126 to 163 atoms): 279 to 1,425 s each on 16 vCPUs (Intel Xeon).", "RPBE single point on a slab in our DFT code, with a search for lower electronic states, 2 runs (126 to 163 atoms): 105 to 1,009 s each on 16 vCPUs (Intel Xeon).", "a single point in our DFT code, with no result as it passed its time limit: 10,804 s on 16 vCPUs (Intel Xeon).", "r²SCAN+rVV10 single point on a slab in our DFT code, with a search for lower electronic states (163 atoms): 5,749 s on 32 vCPUs (Intel Xeon).", "rev-vdW-DF2 force constants of an adsorbate by finite differences in our DFT code, 7 runs (163 atoms): 2,953 to 7,709 s each on 16 vCPUs (AMD EPYC, Intel Xeon)."]}